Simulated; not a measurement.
{"formula": "GdBi2O4I", "space_group": "P4/mmm", "property": "surface energy and band edges", "of": {"face": "(0 0 1)", "termination": "half a plane of I, with Bi at 2.37 Å beneath it as cut"}, "method": {"name": "r²SCAN on a slab, with HSE06 for the band edges that are marked so", "program": "dft", "known_error": "Magnets with a gap are untested, and on ten faces of other crystals ionisation energies were on average 0.8 eV too low in r²SCAN and 0.4 eV off in HSE06, and up to 1.7 and 1.1 too low."}, "notes": ["The slab was started in the crystal's magnetic order, and no other was tried at the face.", "The moments are sizes, for each element's outermost atoms, however deep those lie. Each is within a sphere whose radius is about 0.4 of its atom's shortest bond, so a change in that bond at the face changes the value by that alone.", "The cut leaves half of one plane on each side, and a face that ends in a whole plane can have very different values.", "The cut breaks 25.8 Bi–I (3.65 Å) bonds per nm², for the two new faces together.", "The slab's atoms weren't shaken in DFT, so any distortion that orders the orbitals at the face may have been missed. In our tests with a U on six faces whose ions have a choice of orbitals, shaking lowered two surface energies, by 12 and 23%.", "The slab is bare and stoichiometric. A learned potential (PET-OMat, with Tb for Gd) chose its cut and starting positions, from which r²SCAN relaxed it, with its middle held. A reconstruction may have been missed.", "The remaining notes are on the crystal's structure and ground state.", "The gap in r²SCAN is typically 20 to 30% too narrow, by our tests.", "With spin–orbit coupling a gap in r²SCAN is usually too narrow, so it needn't be nearer the real one than the gap without.", "r²SCAN can choose the wrong magnetic order, or give one to a crystal that really has none."], "values": {"surface_energy_J_per_m2": 0.27, "ionisation_energy_eV": 6.82, "electron_affinity_eV": 5.1, "ionisation_energy_hse06_eV": 7.15, "electron_affinity_hse06_eV": 5.03, "gap_at_face_eV": 1.72, "tensile_surface_stress_averaged_over_directions_N_per_m": 0.7, "outer_atoms_move_out_from_slab_middle_A": {"I": -0.18}, "moment_within_spheres_of_topmost_atoms_μB": {"Gd": 6.89}, "their_moment_within_spheres_in_the_crystal_μB": {"Gd": 6.89}}, "structure": {"cell": {"a": 3.936, "c": 9.703}, "sites": [["Gd", "1a", 0, 0, 0], ["Bi", "2h", 0.5, 0.5, 0.256], ["O", "4i", 0, 0.5, 0.1448], ["I", "1b", 0, 0, 0.5]], "relaxed_in": "r²SCAN", "starting_structure": "a measured one from the Crystallography Open Database", "slab": {"atoms": 48, "thickness_A": 29.1, "surface_cell": {"a": 5.57, "b": 5.57, "gamma": 90.0}}}, "ground_state": {"method": "r²SCAN", "program": "dft", "energy_above_hull_meV_per_atom": 0, "magnetic_order": "antiferromagnetic"}, "notes_on_the_results": {"notes": ["The values leave out spin–orbit coupling, which takes the crystal's gap from 1.72 to 1.31 eV, and can move both band edges."]}, "run_times": {"this_property": ["The learned potential PET-OMat, first guess at the structure, which DFT may not use (16 atoms): 10 s on 4 vCPUs (AMD EPYC).", "The learned potential PET-OMat, screening and relaxations of candidate slabs, 2 runs (at most 96 atoms): 2.1 min (1 face) and 6.5 min (14 faces) on 16 vCPUs (AMD EPYC).", "r²SCAN relaxation in a fixed cell, 4 runs (spin-polarised, cell with vacuum): from 33 s (32 atoms, 9 k-points, 5 steps) to 94 s (96 atoms, 6 k-points, 6 steps) on 16 vCPUs (AMD EPYC), summing to 4.1 min.", "r²SCAN single point, 5 runs (spin-polarised, cell with vacuum): from 25 s (32 atoms, 16 k-points) to 75 s (96 atoms, 6 k-points) on 16 vCPUs (AMD EPYC), summing to 3.7 min.", "r²SCAN single point, 3 runs (spin-polarised): from 18 s (16 atoms, 48 k-points) to 42 s (32 atoms, 9 k-points, cell with vacuum) on 4 vCPUs (AMD EPYC), summing to 87 s.", "r²SCAN single point with band energies, 2 runs (spin-polarised, cell with vacuum): 80 s (48 atoms, 16 k-points, bands at 17 k-points) and 3.4 min (96 atoms, 6 k-points, bands at 14 k-points) on 16 vCPUs (AMD EPYC).", "r²SCAN single point with band energies (16 atoms, 32 k-points, bands at 1 k-point, spin-polarised): 13 s on 4 vCPUs (AMD EPYC).", "HSE06 single point with band energies (16 atoms, 32 k-points, bands at 1 k-point, spin-polarised): 43 s on 16 vCPUs (AMD EPYC).", "PBEsol+U single point (16 atoms, 8 k-points, spin-polarised): 7 s on 4 vCPUs (AMD EPYC).", "HSE06 single point (16 atoms, 32 k-points, spin-polarised): 86 s on 16 vCPUs (AMD EPYC).", "HSE06 single point, 2 runs (spin-polarised, cell with vacuum): 2.4 min (32 atoms, 9 k-points) and 2.4 min (64 atoms, 2 k-points) on 16 vCPUs (AMD EPYC).", "Together these used 7.6 vCPU-hours.", "These runs were for 2 cuts of its faces together."]}}